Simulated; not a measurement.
{"formula": "Sr2CuO2Cl2", "space_group": "I4/mmm", "property": "the electronic and static permittivities, Born charges and optical vibrations at Γ", "method": {"name": "the dielectric response, starting from the crystal as relaxed in r²SCAN+D3", "program": "our DFT code", "run_in": "r²SCAN+D3, with HSE06's ε∞", "as_run": ["Our DFT code calculated the vibrations at Γ and the Born charges in r²SCAN+D3, from the forces and the Berry phases with atoms moved, for the relaxed crystal, in its magnetic order and averaged over that order's domains. Perturbation theory here doesn't take that functional with spin, so the electronic permittivity is HSE06's, on the same structure. In our tests HSE06's electronic permittivity was 5% below the measured one in MnO, and 7 to 25% below PBEsol+U's in four oxides."], "by_quantity": ["birefringence: HSE06, on the structure from r²SCAN+D3, of the electrons alone, at long wavelengths; in size", "electronic permittivity: HSE06, on the structure from r²SCAN+D3", "refractive index: HSE06, on the structure from r²SCAN+D3, of the electrons alone, at long wavelengths"], "in_general": "Perturbation theory gives the electronic permittivity and, except in most magnets, the Born charges. Where it can't take the ground state's functional, another stands in. Harmonic vibrations give the ions' part. Against measurements, r²SCAN's electronic permittivity was typically 5% off (HSE06's 2%), at worst 31% high or 66% low, and the top frequency 3%. Across 120 crystals, r²SCAN's static permittivity was typically 4% off below 20, and 21% above. Our DFT code gives the electrons' response and force constants. A repeat uses VASP. Our own scripts take slopes where runs give only forces or Berry phases, impose symmetry and sum rules, find the modes, and apply Gonze and Lee's formulas."}, "notes": ["Our DFT code calculated the vibrations at Γ and the Born charges in r²SCAN+D3, from the forces and the Berry phases with atoms moved, for the relaxed crystal, in its magnetic order and averaged over that order's domains. Perturbation theory here doesn't take that functional with spin, so the electronic permittivity is HSE06's, on the same structure. In our tests HSE06's electronic permittivity was 5% below the measured one in MnO, and 7 to 25% below PBEsol+U's in four oxides."], "values": {"electronic_permittivity": "3.78 (in HSE06, on the structure from r²SCAN+D3)", "static_permittivity": 9.3, "refractive_index": "1.945 (in HSE06, on the structure from r²SCAN+D3)", "birefringence": "0.135 (in HSE06, on the structure from r²SCAN+D3)", "lowest_optical_vibration_at_Γ_in_cm⁻¹": "99 (in r²SCAN+D3)", "highest_vibration_at_Γ_without_the_longitudinal_shift_in_cm⁻¹": "521 (in r²SCAN+D3)", "highest_vibration_at_Γ_with_the_longitudinal_shift_in_cm⁻¹": 584}, "structure": {"cell": {"a": 3.947, "c": 15.569}, "sites": [["Sr", "4e", 0, 0, 0.3921], ["Cu", "2a", 0, 0, 0], ["O", "4c", 0, 0.5, 0], ["Cl", "4e", 0, 0, 0.1834]], "relaxed_in": "r²SCAN+D3", "starting_structure": "a measured one from the Crystallography Open Database"}, "notes_on_the_results": {"notes": ["Electronic permittivity ε∞, with the ions held: 3.96 in the plane of a and b and 3.44 along c, with a mean of 3.78. Well below the gap and above the vibrations, the mean gives a refractive index of 1.945, and the birefringence is 0.135, with the lower index for a field along c.", "Born charges in e, as means over directions: Sr +2.46, Cu +2.01 (principal values +1.02, +2.51 and +2.51), O −2.18 (principal values −3.10, −1.86 and −1.58), Cl −1.29.", "Static permittivity, with the ions free and the cell held: 9.12 in the plane of a and b and 9.69 along c, with a mean of 9.31. Of the 5.53 that the ions add to the mean, 1.80 comes from the vibration at 175 cm⁻¹ (kinetic energy 48% Sr, 24% Cl and 23% Cu), 1.47 from that at 144 cm⁻¹ (44% Sr, 43% Cl and 12% Cu) and 0.98 from that at 342 cm⁻¹ (85% O and 14% Cu). The lowest vibration that adds 0.1 or more is at 139 cm⁻¹ (56% Cl, 34% Cu and 10% O), and adds 0.18. The polar vibrations' mean frequency, weighted by what each adds and taken over inverse squares, is 184 cm⁻¹.", "Optical vibrations at Γ, without the longitudinal shift, in cm⁻¹: 99 (×2), 139* (×2), 144*, 151*, 170, 175* (×2), 188 (×2), 227, 249, 342* (×2), 367*, 521* (×2). Those marked * are infrared-active. The lowest one's kinetic energy is 83% Sr and 17% Cl, and the highest one's 90% O. With the field that a long polar wave brings, the highest frequency in any direction is 584 cm⁻¹.", "For comparison, the crystal was relaxed again and calculated wholly in PBEsol, with a U of 7 eV on Cu, without dispersion forces. Its volume there is 0.6% smaller. That gives a mean electronic permittivity of 5.16 and a static one of 11.5, with the lowest vibration at 94 cm⁻¹."]}, "run_times": {"this_calculation": ["Our DFT code, r²SCAN+D3 finite-difference Γ-point phonons with their ground state (14 atoms, 120 k-points, spin-polarised): 13 min on 16 vCPUs (Intel Xeon).", "Our DFT code, r²SCAN+D3 single point with Berry-phase polarisation, 11 runs (14 atoms, 7×7×7 k-mesh, spin-polarised): 60 s to 3.1 min each on 16 vCPUs, summing to 21 min.", "Our DFT code, HSE06 single point (14 atoms, 36 k-points, spin-polarised): 17 s on 16 vCPUs (AMD EPYC).", "Our DFT code, HSE06 DFPT permittivity and Born charges with their ground state (14 atoms, 36 k-points, spin-polarised): 6.5 min on 32 vCPUs (AMD EPYC).", "Our DFT code, PBEsol+U single point, 6 runs (14 atoms, spin-polarised): from 4 s (24 k-points, light settings) to 13 s (200 k-points) on 4 vCPUs (AMD EPYC), summing to 43 s.", "Our DFT code, PBEsol+U search for the lowest filling of the orbitals, 2 runs (14 atoms, 15 k-points, spin-polarised, light settings): 3 s each on 4 vCPUs (AMD EPYC).", "Our DFT code, PBEsol+U relaxation (14 atoms, 72 k-points, spin-polarised, 5 steps): 7 s on 16 vCPUs (AMD EPYC).", "Our DFT code, PBEsol+U single point with band energies, 3 runs (14 atoms, 200 k-points, spin-polarised): from 9 s (bands at 57 k-points) to 14 s (bands at 106 k-points) on 16 vCPUs, summing to 35 s.", "Our DFT code, PBEsol+U DFPT Γ-point phonons, permittivity and Born charges with their ground state (14 atoms, 75 k-points, 672-point k-mesh for the field's response in a reduced basis, spin-polarised): 6.9 min on 16 vCPUs (Intel Xeon).", "Together these used 15 vCPU-hours."]}}